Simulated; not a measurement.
{"formula": "Cs4PrAc3O8", "space_group": "R-3m", "property": "band gap", "method": {"name": "HSE06, without phonons or spin–orbit coupling, but for the values that name the coupling", "program": "our DFT code", "known_error": "In our tests on six semiconductors with 4f electrons in the core, HSE06's gap was narrower than the measured one, mostly an edge of absorption, by 0.35 eV on average and by up to 0.6."}, "notes": ["Whether the gap is direct is left open, since the calculated cell is nearly 4 copies of a smaller one, whose bands it folds together.", "Real 4f levels can lie within the gap, and absorb light below it.", "The remaining notes are on the crystal's structure and ground state.", "Pr is calculated as trivalent, with its 4f electrons held in the core, so their moment and levels are left out. Its PAW file is pslibrary's, regenerated with an added f projector that was set by agreement with VASP.", "Pr's filled 4f level can really lie above the anions' bands, and narrow the gap greatly. Pr₂O₃'s measured optical gap is 3.9 eV (quoted by Boust et al., arXiv:2110.00400), while in our test HSE06 gave 5.3 with Pr's 4f shell frozen.", "The ground state's values with spin–orbit coupling are our DFT code's without it, plus the changes that VASP finds in r²SCAN, since our DFT code can't add it with our PAW files that hold 4f electrons in the core."], "caution": "The crystal's structure or ground state is in some doubt; see the notes after the results.", "structure": {"cell": {"a": 7.711, "c": 20.838}, "sites": [["Cs", "3a", 0, 0, 0], ["Cs", "9e", 0.5, 0, 0], ["Pr", "3b", 0, 0, 0.5], ["Ac", "9d", 0.5, 0, 0.5], ["O", "6c", 0, 0, 0.2251], ["O", "18h", 0.1624, 0.8376, 0.558]], "relaxed_in": "r²SCAN", "starting_structure": "a calculated one from the Alexandria database"}, "values": {"band_gap_eV": 3.69, "gap_type": null, "least_direct_gap_eV": null, "band_gap_with_spin_orbit_eV": 3.41}, "ground_state": {"method": "r²SCAN", "program": "our DFT code", "energy_above_hull_meV_per_atom": 8, "band_gap_eV": 2.77, "band_gap_with_spin_orbit_eV": 2.5, "magnetic_order_without_4f_moments": "none"}, "notes_on_the_results": {"notes": ["The gap with spin–orbit coupling is HSE06's, less the 0.28 eV that the coupling takes from the gap in VASP's r²SCAN on this structure. That is only an estimate, and may be too wide, since VASP's band edges weren't searched for. The coupling can't be added in our DFT code, since our PAW files with 4f electrons in the core are only scalar-relativistic.", "The remaining notes are on the crystal's structure and ground state.", "The ground state's band edges weren't searched for again with spin–orbit coupling, so its gap with that may be too wide."]}, "run_times": {"this_property": ["Our DFT code, HSE06 single point with band energies (16 atoms, 3×3×3 k-mesh, bands at 3 k-points): 5.8 min on 32 vCPUs (Intel Xeon)."]}}